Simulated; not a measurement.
{"formula": "Ca2Ir2Sb", "space_group": "C2/c", "property": "plasma frequency and Fermi velocity", "method": {"name": "r²SCAN", "program": "The DFT code and BoltzTraP2 26.3.1", "known_error": "In our tests on 28 metals, its plasma frequencies missed the measured ones by 13% in the median and were mostly too high, most of all in the magnets Fe and FeSn, at 1.7 and 2.6 times the measured."}, "notes": ["BoltzTraP2 interpolated the bands from 16502 irreducible k-points. The sums over the Fermi surface are at 300 K, without spin–orbit coupling. The plasma frequency is Drude's, unscreened. All electrons are taken to have one mean free path λ, which isn't calculated. Correlations that make electrons heavier are left out."], "values": {"plasma_frequency_eV": 2.6, "rms_fermi_velocity_1e5_m_per_s": 3.57, "resistivity_times_mean_free_path_1e-16_ohm_m2": 29.4, "lowest_plasma_frequency_eV": 1.65, "highest_plasma_frequency_eV": 3.78, "resistivity_times_mean_free_path_along_best_axis_1e-16_ohm_m2": 14.9, "resistivity_times_mean_free_path_along_worst_axis_1e-16_ohm_m2": 62.8}, "structure": {"cell": {"a": 9.922, "b": 5.708, "c": 7.969, "beta": 102.36}, "sites": [["Ca", "8f", 0.1472, 0.1429, 0.1474], ["Ir", "8f", 0.14, 0.3603, 0.4987], ["Sb", "4e", 0, 0.6273, 0.25]], "relaxed_in": "r²SCAN", "starting_structure": "a calculated one from the Alexandria database"}, "ground_state": {"method": "r²SCAN", "program": "dft", "energy_above_hull_meV_per_atom": 77, "magnetic_order": "none"}, "notes_on_the_results": {"notes": ["The plasma frequency is 3.78 eV at 10° from [10−1], 1.80 at 3° from [101] and 1.65 along b, with a root mean square of 2.60. On their own k-mesh, these sums have 0.45 states per eV and atom at the Fermi level.", "The resistivity times λ is 14.9 × 10⁻¹⁶ Ω m² at 7° from [10−1], 52.9 at 6° from [101] and 62.8 along b, with a harmonic mean of 29.4."]}, "run_times": {"this_property": ["r²SCAN single point with band energies, 25 runs (10 atoms, 200 k-points): from 13 s (bands at 93 k-points) to 54 s (bands at 1,500 k-points) on 16 vCPUs (AMD EPYC), summing to 15 min.", "BoltzTraP2, band interpolation and Boltzmann transport, 4 runs (10 atoms): from 4 s (5 bands, 93 irreducible k-points) to 30 s (6 bands, 2,076 irreducible k-points) on 4 vCPUs (AMD EPYC), summing to 44 s.", "BoltzTraP2, band interpolation and Boltzmann transport, 2 runs (10 atoms, 6 bands): 88 s (5,891 irreducible k-points) and 18 min (16,502 irreducible k-points) on 32 vCPUs.", "Together these used 15 vCPU-hours."]}}